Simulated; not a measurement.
{"formula": "FeSeBr7", "space_group": "Pc", "property": "band gap and magnetic moments under pressure", "method": {"name": "r²SCAN+U+rVV10 (U = 2.5 eV on Fe), from cells of slightly less and more volume with the shape and atoms relaxed, at 0 K", "program": "dft", "known_error": "In our tests of r²SCAN on nine mostly stiff crystals without moments, the gap's dE/d ln V was on average 1.0 eV from the measured one and its dE/dP 7 meV per GPa, though a soft crystal's error per GPa can be many times that, and those tests say nothing of a magnet's slopes."}, "notes": ["Its molecules, chains or layers are only weakly bound to one another, so the modulus, and any slope per GPa, is rough.", "The remaining notes are on the crystal's structure and ground state.", "In our tests on five chlorides and bromides, the gap in r²SCAN with a U was up to 1.5 eV too narrow.", "r²SCAN+U+rVV10 can choose the wrong magnetic order, or give one to a crystal that really has none."], "caution": "Some of these results are doubtful; see the notes after them.", "values": {"gap_slope_with_pressure_meV_per_GPa": null, "gap_slope_with_log_volume_eV": null, "least_direct_gap_slope_with_log_volume_eV": 0.38, "log_moment_slope_with_log_volume": 0.03, "hydrostatic_bulk_modulus_GPa": 10.9}, "structure": {"cell": {"a": 6.508, "b": 6.448, "c": 14.611, "beta": 100.38}, "sites": [["Fe", "2a", 0, 0.0054, 0], ["Se", "2a", 0.2778, 0.4242, 0.1637], ["Br", "2a", 0.1246, 0.3704, 0.765], ["Br", "2a", 0.3412, 0.1282, 1.0017], ["Br", "2a", 0.4726, 0.1954, 0.2712], ["Br", "2a", 0.5492, 0.3621, 0.6342], ["Br", "2a", 0.7789, 0.1488, 0.8703], ["Br", "2a", 0.9043, 0.1263, 0.1394], ["Br", "2a", 0.9779, 0.3573, 0.4922]], "relaxed_in": "r²SCAN+U+rVV10 (U = 2.5 eV on Fe)", "starting_structure": "a measured one from the Crystallography Open Database"}, "ground_state": {"method": "r²SCAN+U+rVV10", "program": "dft", "energy_above_hull_meV_per_atom": 18, "band_gap_eV": 2.11, "magnetic_order": "antiferromagnetic"}, "notes_on_the_results": {"notes": ["With 2% less and more volume (steps of 0.02 in ln V), and the shape and atoms relaxed, in the same magnetic order, the pressure changes by +0.23 and −0.21 GPa, which is a bulk modulus of 10.9 GPa. Each 1% of volume changes a by 0.27%, b by 0.16% and c by 0.54%, and the angles too.", "The r²SCAN+U+rVV10 gap changes by −29 meV when squeezed and by +13 meV when stretched. Those make no single slope, as the top of the valence bands moves to another k-point when stretched. The squeezed side alone gives a dE/d ln V of 1.44 eV and the stretched side 0.66, and neither counts as a result.", "The least direct gap changes by −9 meV when squeezed and by +6 meV when stretched, so its dE/d ln V is 0.38 eV and its dE/dP is −34.8 meV per GPa.", "The integral of the spin density's size, which is 0.56 μB per atom, changes by −0.06% when squeezed and by +0.06% when stretched, so d ln m/d ln V is 0.03.", "A slope of under 1 eV in the volume is within the method's error, so even its sign is unsure."]}, "run_times": {"this_property": ["r²SCAN+U+rVV10 relaxation in a fixed cell, 9 runs (36 atoms, 36 k-points, spin-polarised): from 3.5 min (3 steps) to 12 min (7 steps) on 16 vCPUs (Intel Xeon), summing to 58 min.", "r²SCAN+U+rVV10 single point with band energies, 3 runs (36 atoms, 36 k-points, bands at 33 k-points, spin-polarised): 2.1 to 4.0 min each on 16 vCPUs (Intel Xeon), summing to 8.9 min.", "Together these used 18 vCPU-hours."]}}